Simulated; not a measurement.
{"subject": "A step of wet etching: the In–O bond of In(OH)₂(H₂O)–OZn(OH)(H₂O)₂, attacked in water by HF₂⁻, with 3 further water molecules", "context": "The cluster is a free molecule that stands for one site of an oxide of In, Ga, Zn or Sn, such as IGZO or ITO, with no lattice to hold it. A metal starts with at most four neighbours here, fewer than it has in many solids, and so may react far more easily than its film. Its levels include its uptake of water, which is taken to be fast, so they aren't like for like with a nonmetal's. It can take up only the case's own few waters, which it shares with any second metal, so it may still have too few. The etchant is met in buffered and dilute HF. Clusters and etchants are crossed systematically, so this needn't be a workable etch, and one step's rate isn't a film's etch rate.", "cluster_smiles": "[OH][Zn](<-[OH2])(<-[OH2])[O:2][In:1]([OH])([OH])<-[OH2]", "etchant_smiles": "[F-:3].F", "numbered_atoms": "1 is the centre, 2 leaves it, and 3 or an atom like it attacks. Protons on N, O, S and halogens are free to move, so the names are of the starting forms.", "total_charge": -1, "method": {"search": "A learned potential (OrbMol-v2), with a correction for the solvent that we fitted to DFT, searched at random for the complexes, intermediates and saddles, with protons passing directly or by way of the other molecules. It kept only paths on which the named etchant breaks the named bond, though a water may bind the centre too, and which leave the cluster's other bonds whole. So an attack by another of the molecules, on another bond or on a capping group may be faster. It also left out structures with a further bridge to a metal, which can be much lower. Most of that search ran on a quicker network that we taught to copy the potential, which then refined the lowest. A second search tried more of the waters on each metal, and other ways of sharing them and their protons, at the minima and saddles of the likelier paths, and a third did so again at those that then seemed to decide the barrier. DFT converged those that seemed clearly lower, and ωB97M-V chose among them. B3LYP-D4 binds each of a metal's ligands about 10 kJ/mol more weakly than ωB97M-V. That, and its liking for H₃O⁺, were then allowed for in choosing those forms, the paths and the side wells. All structures are closed shells, so no path by way of radicals, or of the solid's own electrons and holes, was searched.", "structures_and_vibrations": "B3LYP-D4 in PySCF, in a C-PCM continuum of water with SMD's radii (but at least 2 Å for metals), then converged the lowest candidates, followed each saddle downhill to both its ends by relaxations in short steps, and gave the vibrations, by differences of its forces. Its basis is def2-SVP on H to F, and def2-TZVP on heavier atoms without the main groups' f functions, with diffuse functions on N, chalcogens and halogens. Every structure, vibration and energy here is from DFT or beyond. ", "energies": "Final energies are single points by PySCF, in the def2-TZVPD basis with density fitting, in SMD's continuum of water at 25 °C, with SMD18's radii for Br and I and at least 2 Å for each metal. Elements past Kr have def2's scalar-relativistic core potentials, and there is no other relativity, no spin–orbit coupling and no counterpoise correction. The second continuum is C-PCM, with 1.2 times the van der Waals radii (1.32 Å for H, and at least 2.4 Å for metals) and no surface tensions. The values in a vacuum are on the same structures. There most ions with two or more negative charges don't bind their last electrons, which only the basis holds in. CCSD(T) is a composite estimate of its basis limit in a vacuum, with ωB97M-V's solvation energy added: Hartree–Fock in quadruple zeta, MP2's correlation extrapolated from triple and quadruple zeta (both by PySCF), and Psi4's DLPNO-CCSD(T) less its local MP2 in triple zeta, with its normal cut-offs, but for a tight one on pairs and looser ones on triples. The bases are jun-cc-pV(n+d)Z for H, B to F and Al to Cl, cc-pwCVnZ for the d block, and aug-cc-pwCVnZ less its highest diffuse shell for the heavier p block, with core potentials from Cu on. The d block's outer cores and the heavier p block's d shells are correlated, and other cores are frozen. On 14 small reactions of ours, the local approximation was 0.014 eV (0.6% of their mean size) from canonical CCSD(T) on average, and at most 0.04 eV (3%), and bound every complex a little too weakly.", "charges_and_bond_orders": "Charges, Wiberg's bond orders (both in intrinsic atomic orbitals) and frontier levels are ωB97M-V's in SMD. Atoms are numbered by their lines in that point's own structure, and angles are in degrees.", "free_energies": "A free energy adds to each method's energy the zero-point and thermal terms of a rigid rotor and harmonic oscillator, with Grimme's free-rotor entropy for soft modes, at 1 mol/L. Each state is the lowest arrangement that was found for it, with no symmetry number or entropy of conformers, so values are for one bond. Changes of conformer and of hydrogen bonds, the moves of protons away from an intermediate's centre or within the reactants' and products' complexes, and a metal's uptake of water are all taken to be fast.", "barriers_and_rates": "The barrier is the largest rise in free energy along the path, from the separate reactants, their complex, or any intermediate that is reached before that rise's top. B3LYP-D4, with estimated thermal terms, judges which minima off the path are so reached. But where such a minimum seemed deep enough to raise the barrier, and its way in lay within about 30 kJ/mol of that top, ωB97M-V at 25 °C settles it for all methods. Every method's barrier is along the path that is lowest by ωB97M-V, which needn't be its own lowest. Rates are Eyring's, with no tunnelling or recrossing. The continuum is that of pure water at 25 °C at every temperature, which is a rough stand-in for a hot or concentrated bath, and its own entropy is counted in the energy. Bringing molecules together costs a gas's entropy here, so a barrier from the separate reactants probably grows too fast with temperature, by roughly 15 kJ/mol in 100 K, and these rates give no reliable activation energy."}, "known_errors": "These calculations missed their check against measurements, in every method. On 31 measured rates of molecules in water, ωB97M-V's barriers are 13 kJ/mol (17%) off on average, which is over a hundredfold in rate. It orders 49 of 53 clearly different pairs of molecules' rates rightly, but its differences are about as far off as the measured ones are large. Against 19 etch rates of Si, Ge and their compounds, each taken as one site's barrier, it's 27 kJ/mol (30%) off, and orders only 16 of 21 clear pairs rightly, so it doesn't predict selectivities. Its 22 activation energies are 30 kJ/mol (51%) too low on average. No molecule tested an oxidation, fluoride's attack on Si, or any bond of Si or Ge but Si–O, and nothing tested HfO₂, ZrO₂, a low-k film or any III–V compound but AlN. For metals, ωB97M-V's barriers are 15 kJ/mol (29%) too low on average for eight exchanges on dissolved Al and Ga. Against nine etch rates of metals' oxides they are 44 (54%) too low, and order only 8 of 14 clear pairs rightly. In our own tests, three new searches in place of the one, with an earlier and less thorough way of following them up, moved 102 barriers by 4 kJ/mol (6%) on average, 13 of them by over 10, and by at most 26. Converging and vibrating the structures again in a triple-zeta basis on every atom moved 21 smaller cases' barriers by 1.2 kJ/mol (1.4%) on average, and by at most 4. The forces leave out the grid's response. Adding it, on a finer grid, moved 34 structures' free energies by 0.3 kJ/mol on average (0.4% of a typical barrier), and by at most 3.", "separate_reactants": {"about": "The zero of every level is the cluster alone at 1 mol/L, and the etchant together with its waters at 1 mol/L, each in the continuum. The cluster's form has OH(In) and OH(In)(Zn) in place of the named form's O(In)(Zn) and OH₂(In), since none was found that is clearly lower by ωB97M-V. Its metal has taken up no more water there, so the other levels include any that it then binds. The etchant's waters are arranged as in a further search, for forms with fewer hydrogen bonds, whose softer vibrations lower the free energy. ", "cluster": {"centre": "In6", "centre's_charge": 1.64, "centre's_neighbours": [{"atoms": "In6–O5", "group": "OH(Zn), which leaves", "length_ang": 2.133, "bond_order": 0.43, "charge": -1.03, "hydrogen_bonds_accepted": 0}, {"atoms": "In6–O7", "group": "OH", "length_ang": 2.042, "bond_order": 0.64, "charge": -0.98, "hydrogen_bonds_accepted": 0, "angle_from_the_leaving_atom": 115}, {"atoms": "In6–O8", "group": "OH", "length_ang": 2.083, "bond_order": 0.52, "charge": -0.94, "hydrogen_bonds_accepted": 1, "angle_from_the_leaving_atom": 101}, {"atoms": "In6–O9", "group": "OH", "length_ang": 2.084, "bond_order": 0.51, "charge": -0.94, "hydrogen_bonds_accepted": 1, "angle_from_the_leaving_atom": 93}], "highest_filled_eV": -10.295, "lowest_empty_eV": 0.027}, "etchant_with_its_waters": {"molecules": "HF₂⁻ + 3 H₂O", "highest_filled_eV": -11.33, "imaginary_modes_counted_as_real_per_cm": ["52i"]}}, "mechanism": "binding first: the metal takes a new group, beside its waters or in place of one, and the bond breaks afterwards", "lowest_path_found": [{"point": "the reactants' complex", "molecules": "InZnH₁₆O₁₀⁺ + 2 F⁻", "free_energy_at_25_C_kJ_per_mol": {"ωB97M-V": -18.1, "PBE0-D3(BJ)": -5.9, "r²SCAN-D4": -31.9, "LC-ωPBE-D3(BJ)": -4.5, "ωB97M-V in C-PCM": -39.9}, "energy_without_thermal_terms_by_ωB97M-V_kJ_per_mol": -112.8, "centre": "In6", "centre's_charge": 1.56, "centre's_neighbours": [{"atoms": "In6–O5", "group": "OH(Zn), which leaves", "length_ang": 2.128, "bond_order": 0.44, "charge": -1.02, "hydrogen_bonds_accepted": 0}, {"atoms": "In6–O7", "group": "OH", "length_ang": 2.103, "bond_order": 0.48, "charge": -0.97, "hydrogen_bonds_accepted": 1, "angle_from_the_leaving_atom": 112}, {"atoms": "In6–O8", "group": "OH₂", "length_ang": 2.338, "bond_order": 0.25, "charge": -0.76, "hydrogen_bonds_accepted": 0, "angle_from_the_leaving_atom": 85}, {"atoms": "In6–O9", "group": "OH", "length_ang": 2.07, "bond_order": 0.58, "charge": -1.0, "hydrogen_bonds_accepted": 0, "angle_from_the_leaving_atom": 120}, {"atoms": "In6–O14", "group": "OH", "length_ang": 2.151, "bond_order": 0.44, "charge": -0.96, "hydrogen_bonds_accepted": 1, "angle_from_the_leaving_atom": 90}]}, {"point": "saddle 1", "what": "Between the two ends of its descents, In6–F10 forms.", "unstable_mode_per_cm": "56i", "that_mode_mostly_changes": ["In6–F10"], "free_energy_at_25_C_kJ_per_mol": {"ωB97M-V": 10.5, "PBE0-D3(BJ)": 13.4, "r²SCAN-D4": -4.4, "LC-ωPBE-D3(BJ)": 17.6, "ωB97M-V in C-PCM": -1.9}, "energy_without_thermal_terms_by_ωB97M-V_kJ_per_mol": -80.6, "centre": "In6", "centre's_charge": 1.56, "centre's_neighbours": [{"atoms": "In6–O5", "group": "OH(Zn), which leaves", "length_ang": 2.12, "bond_order": 0.45, "charge": -1.01, "hydrogen_bonds_accepted": 0}, {"atoms": "In6–O7", "group": "OH", "length_ang": 2.056, "bond_order": 0.6, "charge": -0.99, "hydrogen_bonds_accepted": 0, "angle_from_the_leaving_atom": 118}, {"atoms": "In6–O8", "group": "OH₂", "length_ang": 2.317, "bond_order": 0.25, "charge": -0.75, "hydrogen_bonds_accepted": 0, "angle_from_the_leaving_atom": 93}, {"atoms": "In6–O9", "group": "OH₂", "length_ang": 2.268, "bond_order": 0.3, "charge": -0.77, "hydrogen_bonds_accepted": 0, "angle_from_the_leaving_atom": 96}, {"atoms": "In6–F10", "group": "F", "length_ang": 3.108, "bond_order": 0.06, "charge": -0.71, "hydrogen_bonds_accepted": 3, "angle_from_the_leaving_atom": 157}, {"atoms": "In6–O14", "group": "OH", "length_ang": 2.075, "bond_order": 0.52, "charge": -0.96, "hydrogen_bonds_accepted": 1, "angle_from_the_leaving_atom": 97}], "other_imaginary_modes_counted_as_real_per_cm": ["32i"]}, {"point": "intermediate 1", "what": "an intermediate with the bond whole, and a new group other than water on the metal", "molecules": "InZnH₁₂O₈F + F⁻ + 2 H₂O", "free_energy_at_25_C_kJ_per_mol": {"ωB97M-V": -31.2, "PBE0-D3(BJ)": -24.7, "r²SCAN-D4": -47.5, "LC-ωPBE-D3(BJ)": -23.4, "ωB97M-V in C-PCM": -56.2}, "energy_without_thermal_terms_by_ωB97M-V_kJ_per_mol": -123.6, "centre": "In6", "centre's_charge": 1.57, "centre's_neighbours": [{"atoms": "In6–O5", "group": "OH(Zn), which leaves", "length_ang": 2.141, "bond_order": 0.43, "charge": -1.02, "hydrogen_bonds_accepted": 0}, {"atoms": "In6–O7", "group": "OH", "length_ang": 2.114, "bond_order": 0.48, "charge": -0.96, "hydrogen_bonds_accepted": 1, "angle_from_the_leaving_atom": 174}, {"atoms": "In6–O9", "group": "OH₂", "length_ang": 2.253, "bond_order": 0.3, "charge": -0.77, "hydrogen_bonds_accepted": 0, "angle_from_the_leaving_atom": 89}, {"atoms": "In6–F10", "group": "F", "length_ang": 2.089, "bond_order": 0.42, "charge": -0.74, "hydrogen_bonds_accepted": 0, "angle_from_the_leaving_atom": 91}, {"atoms": "In6–O12", "group": "OH₂", "length_ang": 2.265, "bond_order": 0.29, "charge": -0.79, "hydrogen_bonds_accepted": 0, "angle_from_the_leaving_atom": 88}, {"atoms": "In6–O13", "group": "OH₂", "length_ang": 2.305, "bond_order": 0.26, "charge": -0.76, "hydrogen_bonds_accepted": 0, "angle_from_the_leaving_atom": 88}]}, {"point": "saddle 2", "what": "Between the two ends of its descents, In6–F10 forms.", "unstable_mode_per_cm": "79i", "that_mode_mostly_changes": ["In6–F10"], "free_energy_at_25_C_kJ_per_mol": {"ωB97M-V": -7.0, "PBE0-D3(BJ)": -2.2, "r²SCAN-D4": -21.3, "LC-ωPBE-D3(BJ)": 1.2, "ωB97M-V in C-PCM": -23.5}, "energy_without_thermal_terms_by_ωB97M-V_kJ_per_mol": -98.4, "centre": "In6", "centre's_charge": 1.57, "centre's_neighbours": [{"atoms": "In6–O5", "group": "OH(Zn), which leaves", "length_ang": 2.172, "bond_order": 0.4, "charge": -1.02, "hydrogen_bonds_accepted": 0}, {"atoms": "In6–O7", "group": "OH₂", "length_ang": 2.288, "bond_order": 0.28, "charge": -0.76, "hydrogen_bonds_accepted": 0, "angle_from_the_leaving_atom": 170}, {"atoms": "In6–O8", "group": "OH", "length_ang": 2.096, "bond_order": 0.49, "charge": -0.93, "hydrogen_bonds_accepted": 1, "angle_from_the_leaving_atom": 93}, {"atoms": "In6–O9", "group": "OH", "length_ang": 2.106, "bond_order": 0.48, "charge": -0.9, "hydrogen_bonds_accepted": 2, "angle_from_the_leaving_atom": 91}, {"atoms": "In6–F10", "group": "F", "length_ang": 3.042, "bond_order": 0.07, "charge": -0.66, "hydrogen_bonds_accepted": 4, "angle_from_the_leaving_atom": 88}, {"atoms": "In6–F11", "group": "F", "length_ang": 2.066, "bond_order": 0.44, "charge": -0.73, "hydrogen_bonds_accepted": 0, "angle_from_the_leaving_atom": 98}]}, {"point": "intermediate 2", "what": "an intermediate with the bond whole, and a new group other than water on the metal", "molecules": "InZnH₁₀O₇F₂⁻ + 3 H₂O", "free_energy_at_25_C_kJ_per_mol": {"ωB97M-V": -38.9, "PBE0-D3(BJ)": -31.6, "r²SCAN-D4": -55.1, "LC-ωPBE-D3(BJ)": -30.4, "ωB97M-V in C-PCM": -65.5}, "energy_without_thermal_terms_by_ωB97M-V_kJ_per_mol": -128.7, "centre": "In6", "centre's_charge": 1.58, "centre's_neighbours": [{"atoms": "In6–O5", "group": "OH(Zn), which leaves", "length_ang": 2.187, "bond_order": 0.37, "charge": -0.99, "hydrogen_bonds_accepted": 1}, {"atoms": "In6–O7", "group": "OH", "length_ang": 2.127, "bond_order": 0.46, "charge": -0.93, "hydrogen_bonds_accepted": 1, "angle_from_the_leaving_atom": 91}, {"atoms": "In6–O8", "group": "OH₂", "length_ang": 2.289, "bond_order": 0.28, "charge": -0.76, "hydrogen_bonds_accepted": 0, "angle_from_the_leaving_atom": 88}, {"atoms": "In6–O9", "group": "OH₂", "length_ang": 2.263, "bond_order": 0.28, "charge": -0.77, "hydrogen_bonds_accepted": 0, "angle_from_the_leaving_atom": 88}, {"atoms": "In6–F10", "group": "F", "length_ang": 2.125, "bond_order": 0.37, "charge": -0.69, "hydrogen_bonds_accepted": 1, "angle_from_the_leaving_atom": 90}, {"atoms": "In6–F11", "group": "F", "length_ang": 2.084, "bond_order": 0.42, "charge": -0.74, "hydrogen_bonds_accepted": 0, "angle_from_the_leaving_atom": 173}]}, {"point": "saddle 3", "what": "Between the two ends of its descents, H18 moves from O12 to O5 and H25 moves from O8 to O12.", "unstable_mode_per_cm": "1160i", "that_mode_mostly_changes": ["O12–H18", "O8–H25", "O5–H18", "O12–H25"], "free_energy_at_25_C_kJ_per_mol": {"ωB97M-V": -9.1, "PBE0-D3(BJ)": -10.4, "r²SCAN-D4": -40.6, "LC-ωPBE-D3(BJ)": -6.1, "ωB97M-V in C-PCM": -27.5}, "energy_without_thermal_terms_by_ωB97M-V_kJ_per_mol": -77.7, "centre": "In6", "centre's_charge": 1.56, "centre's_neighbours": [{"atoms": "In6–O5", "group": "OH₂(Zn), which leaves", "length_ang": 2.365, "bond_order": 0.24, "charge": -0.88, "hydrogen_bonds_accepted": 0}, {"atoms": "In6–O7", "group": "OH", "length_ang": 2.132, "bond_order": 0.45, "charge": -0.92, "hydrogen_bonds_accepted": 1, "angle_from_the_leaving_atom": 87}, {"atoms": "In6–O8", "group": "OH", "length_ang": 2.189, "bond_order": 0.38, "charge": -0.86, "hydrogen_bonds_accepted": 1, "angle_from_the_leaving_atom": 86}, {"atoms": "In6–O9", "group": "OH", "length_ang": 2.147, "bond_order": 0.43, "charge": -0.92, "hydrogen_bonds_accepted": 1, "angle_from_the_leaving_atom": 89}, {"atoms": "In6–F10", "group": "F", "length_ang": 2.163, "bond_order": 0.33, "charge": -0.67, "hydrogen_bonds_accepted": 2, "angle_from_the_leaving_atom": 85}, {"atoms": "In6–F11", "group": "F", "length_ang": 2.123, "bond_order": 0.38, "charge": -0.7, "hydrogen_bonds_accepted": 1, "angle_from_the_leaving_atom": 176}], "other_changing_bonds": [{"atoms": "O5–H18", "length_ang": 1.185, "bond_order": 0.45}, {"atoms": "O8–H25", "length_ang": 1.256, "bond_order": 0.39}, {"atoms": "O12–H18", "length_ang": 1.239, "bond_order": 0.4}, {"atoms": "O12–H25", "length_ang": 1.172, "bond_order": 0.46}]}, {"point": "intermediate 3", "what": "an intermediate with the bond whole, and a new group other than water on the metal", "molecules": "InZnH₁₀O₇F₂⁻ + 3 H₂O", "free_energy_at_25_C_kJ_per_mol": {"ωB97M-V": -11.6, "PBE0-D3(BJ)": -8.6, "r²SCAN-D4": -31.4, "LC-ωPBE-D3(BJ)": -4.6, "ωB97M-V in C-PCM": -34.6}, "energy_without_thermal_terms_by_ωB97M-V_kJ_per_mol": -100.1, "centre": "In6", "centre's_charge": 1.58, "centre's_neighbours": [{"atoms": "In6–O5", "group": "OH₂(Zn), which leaves", "length_ang": 2.442, "bond_order": 0.19, "charge": -0.8, "hydrogen_bonds_accepted": 0}, {"atoms": "In6–O7", "group": "OH₂", "length_ang": 2.252, "bond_order": 0.3, "charge": -0.76, "hydrogen_bonds_accepted": 0, "angle_from_the_leaving_atom": 84}, {"atoms": "In6–O8", "group": "OH", "length_ang": 2.125, "bond_order": 0.47, "charge": -0.96, "hydrogen_bonds_accepted": 1, "angle_from_the_leaving_atom": 88}, {"atoms": "In6–O9", "group": "OH", "length_ang": 2.126, "bond_order": 0.44, "charge": -0.93, "hydrogen_bonds_accepted": 1, "angle_from_the_leaving_atom": 86}, {"atoms": "In6–F10", "group": "F", "length_ang": 2.121, "bond_order": 0.37, "charge": -0.69, "hydrogen_bonds_accepted": 1, "angle_from_the_leaving_atom": 84}, {"atoms": "In6–F11", "group": "F", "length_ang": 2.091, "bond_order": 0.41, "charge": -0.74, "hydrogen_bonds_accepted": 0, "angle_from_the_leaving_atom": 172}]}, {"point": "saddle 4", "what": "Between the two ends of its descents, In6–O5 breaks.", "unstable_mode_per_cm": "101i", "that_mode_mostly_changes": ["O5–In6"], "free_energy_at_25_C_kJ_per_mol": {"ωB97M-V": -4.6, "PBE0-D3(BJ)": -5.3, "r²SCAN-D4": -22.5, "LC-ωPBE-D3(BJ)": -0.3, "ωB97M-V in C-PCM": -30.5}, "energy_without_thermal_terms_by_ωB97M-V_kJ_per_mol": -88.2, "centre": "In6", "centre's_charge": 1.6, "centre's_neighbours": [{"atoms": "In6–O5", "group": "OH₂(Zn), which leaves", "length_ang": 3.272, "bond_order": 0.05, "charge": -0.86, "hydrogen_bonds_accepted": 0}, {"atoms": "In6–O7", "group": "OH", "length_ang": 2.091, "bond_order": 0.5, "charge": -0.92, "hydrogen_bonds_accepted": 1, "angle_from_the_leaving_atom": 76}, {"atoms": "In6–O8", "group": "OH", "length_ang": 2.084, "bond_order": 0.53, "charge": -0.94, "hydrogen_bonds_accepted": 1, "angle_from_the_leaving_atom": 80}, {"atoms": "In6–O9", "group": "OH₂", "length_ang": 2.245, "bond_order": 0.3, "charge": -0.77, "hydrogen_bonds_accepted": 0, "angle_from_the_leaving_atom": 82}, {"atoms": "In6–F10", "group": "F", "length_ang": 2.134, "bond_order": 0.36, "charge": -0.69, "hydrogen_bonds_accepted": 1, "angle_from_the_leaving_atom": 85}, {"atoms": "In6–F11", "group": "F", "length_ang": 2.069, "bond_order": 0.43, "charge": -0.73, "hydrogen_bonds_accepted": 0, "angle_from_the_leaving_atom": 176}], "other_imaginary_modes_counted_as_real_per_cm": ["35i"]}, {"point": "the products' complex", "molecules": "InH₅O₄F₂²⁻ + ZnH₇O₄⁺ + 2 H₂O", "free_energy_at_25_C_kJ_per_mol": {"ωB97M-V": -20.8, "PBE0-D3(BJ)": -14.5, "r²SCAN-D4": -39.9, "LC-ωPBE-D3(BJ)": -13.5, "ωB97M-V in C-PCM": -46.8}, "energy_without_thermal_terms_by_ωB97M-V_kJ_per_mol": -102.2, "centre": "In6", "centre's_charge": 1.56, "centre's_neighbours": [{"atoms": "In6–O5", "group": "OH₂(Zn), which leaves", "length_ang": 3.858, "bond_order": 0, "charge": -0.89, "hydrogen_bonds_accepted": 0}, {"atoms": "In6–O7", "group": "OH", "length_ang": 2.166, "bond_order": 0.39, "charge": -0.88, "hydrogen_bonds_accepted": 2}, {"atoms": "In6–O8", "group": "OH", "length_ang": 2.143, "bond_order": 0.43, "charge": -0.94, "hydrogen_bonds_accepted": 1}, {"atoms": "In6–O9", "group": "OH", "length_ang": 2.148, "bond_order": 0.41, "charge": -0.92, "hydrogen_bonds_accepted": 1}, {"atoms": "In6–F10", "group": "F", "length_ang": 2.101, "bond_order": 0.41, "charge": -0.74, "hydrogen_bonds_accepted": 0}, {"atoms": "In6–F11", "group": "F", "length_ang": 2.152, "bond_order": 0.35, "charge": -0.69, "hydrogen_bonds_accepted": 1}, {"atoms": "In6–O12", "group": "OH₂", "length_ang": 2.377, "bond_order": 0.23, "charge": -0.74, "hydrogen_bonds_accepted": 0}], "imaginary_modes_counted_as_real_per_cm": ["21i"]}], "barrier": {"at_25_C_kJ_per_mol": {"ωB97M-V": 34.2, "PBE0-D3(BJ)": 26.3, "r²SCAN-D4": 32.5, "LC-ωPBE-D3(BJ)": 30.0, "ωB97M-V in C-PCM": 38.0}, "range_over_the_methods_kJ_per_mol": 11.7, "that_range_as_percent_of_ωB97M-V's_barrier": 34, "by_ωB97M-V_it_runs": "from intermediate 2 to saddle 4", "its_parts_by_ωB97M-V_kJ_per_mol": {"energy_in_a_vacuum": 41.1, "the_continuum": -0.6, "zero_point_energy": -5.5, "thermal_enthalpy": -0.4, "minus_T_times_entropy": -0.3}, "the_same_rise_by_the_structures'_B3LYP-D4_kJ_per_mol": 26.7}, "rates": [{"celsius": 25, "barrier_by_ωB97M-V_kJ_per_mol": 34.2, "log10_of_the_rate_per_second_with_1_mol_per_L_of_etchant": {"ωB97M-V": 6.8, "PBE0-D3(BJ)": 8.2, "r²SCAN-D4": 7.1, "LC-ωPBE-D3(BJ)": 7.5, "ωB97M-V in C-PCM": 6.1}}, {"celsius": 80, "barrier_by_ωB97M-V_kJ_per_mol": 34.6, "log10_of_the_rate_per_second_with_1_mol_per_L_of_etchant": {"ωB97M-V": 7.8, "PBE0-D3(BJ)": 8.9, "r²SCAN-D4": 8.0, "LC-ωPBE-D3(BJ)": 8.3, "ωB97M-V in C-PCM": 7.2}}], "another_path": {"mechanism": "binding first: the metal takes a new group, beside its waters or in place of one, and the bond breaks afterwards", "points": ["the reactants' complex", "saddle 1", "intermediate 1", {"point": "saddle 5", "what": "Between the two ends of its descents, H21 moves from O8 to O13 and H27 moves from O13 to O5.", "unstable_mode_per_cm": "965i", "that_mode_mostly_changes": ["O13–H21", "O8–H21", "O13–H27", "O5–H27"], "free_energy_at_25_C_kJ_per_mol": {"ωB97M-V": 2.4, "PBE0-D3(BJ)": -2.9, "r²SCAN-D4": -29.2, "LC-ωPBE-D3(BJ)": 2.9, "ωB97M-V in C-PCM": -18.9}, "energy_without_thermal_terms_by_ωB97M-V_kJ_per_mol": -74.4, "centre": "In6", "centre's_charge": 1.57, "centre's_neighbours": [{"atoms": "In6–O5", "group": "OH₂(Zn), which leaves", "length_ang": 2.361, "bond_order": 0.24, "charge": -0.87, "hydrogen_bonds_accepted": 0}, {"atoms": "In6–O3", "group": "OH", "length_ang": 2.136, "bond_order": 0.44, "charge": -0.93, "hydrogen_bonds_accepted": 1, "angle_from_the_leaving_atom": 89}, {"atoms": "In6–O7", "group": "OH", "length_ang": 2.124, "bond_order": 0.46, "charge": -0.94, "hydrogen_bonds_accepted": 1, "angle_from_the_leaving_atom": 90}, {"atoms": "In6–O8", "group": "OH₂", "length_ang": 2.206, "bond_order": 0.35, "charge": -0.83, "hydrogen_bonds_accepted": 0, "angle_from_the_leaving_atom": 83}, {"atoms": "In6–F11", "group": "F", "length_ang": 2.09, "bond_order": 0.42, "charge": -0.74, "hydrogen_bonds_accepted": 0, "angle_from_the_leaving_atom": 168}, {"atoms": "In6–O14", "group": "OH₂", "length_ang": 2.292, "bond_order": 0.27, "charge": -0.76, "hydrogen_bonds_accepted": 0, "angle_from_the_leaving_atom": 82}], "other_changing_bonds": [{"atoms": "O5–H27", "length_ang": 1.122, "bond_order": 0.51}, {"atoms": "O8–H21", "length_ang": 1.17, "bond_order": 0.47}, {"atoms": "O13–H21", "length_ang": 1.26, "bond_order": 0.39}, {"atoms": "O13–H27", "length_ang": 1.324, "bond_order": 0.33}]}, {"point": "intermediate 4", "what": "an intermediate with the bond whole, and a new group other than water on the metal", "molecules": "InZnH₁₂O₈F + F⁻ + 2 H₂O", "free_energy_at_25_C_kJ_per_mol": {"ωB97M-V": -7.6, "PBE0-D3(BJ)": -5.8, "r²SCAN-D4": -27.6, "LC-ωPBE-D3(BJ)": -1.8, "ωB97M-V in C-PCM": -27.2}, "energy_without_thermal_terms_by_ωB97M-V_kJ_per_mol": -96.0, "centre": "In6", "centre's_charge": 1.58, "centre's_neighbours": [{"atoms": "In6–O5", "group": "OH₂(Zn), which leaves", "length_ang": 2.422, "bond_order": 0.2, "charge": -0.81, "hydrogen_bonds_accepted": 0}, {"atoms": "In6–O3", "group": "OH₂", "length_ang": 2.239, "bond_order": 0.3, "charge": -0.78, "hydrogen_bonds_accepted": 0, "angle_from_the_leaving_atom": 87}, {"atoms": "In6–O7", "group": "OH", "length_ang": 2.102, "bond_order": 0.48, "charge": -0.93, "hydrogen_bonds_accepted": 1, "angle_from_the_leaving_atom": 85}, {"atoms": "In6–O8", "group": "OH", "length_ang": 2.106, "bond_order": 0.49, "charge": -0.94, "hydrogen_bonds_accepted": 1, "angle_from_the_leaving_atom": 86}, {"atoms": "In6–O9", "group": "OH₂", "length_ang": 2.298, "bond_order": 0.27, "charge": -0.75, "hydrogen_bonds_accepted": 0, "angle_from_the_leaving_atom": 82}, {"atoms": "In6–F11", "group": "F", "length_ang": 2.09, "bond_order": 0.42, "charge": -0.74, "hydrogen_bonds_accepted": 0, "angle_from_the_leaving_atom": 176}]}, {"point": "saddle 6", "what": "Between the two ends of its descents, In6–O5 breaks.", "unstable_mode_per_cm": "95i", "that_mode_mostly_changes": ["O5–In6"], "free_energy_at_25_C_kJ_per_mol": {"ωB97M-V": 3.9, "PBE0-D3(BJ)": 0.3, "r²SCAN-D4": -16.7, "LC-ωPBE-D3(BJ)": 5.8, "ωB97M-V in C-PCM": -16.5}, "energy_without_thermal_terms_by_ωB97M-V_kJ_per_mol": -79.2, "centre": "In6", "centre's_charge": 1.6, "centre's_neighbours": [{"atoms": "In6–O5", "group": "OH₂(Zn), which leaves", "length_ang": 3.298, "bond_order": 0.05, "charge": -0.86, "hydrogen_bonds_accepted": 0}, {"atoms": "In6–O7", "group": "OH", "length_ang": 2.086, "bond_order": 0.52, "charge": -0.93, "hydrogen_bonds_accepted": 1, "angle_from_the_leaving_atom": 79}, {"atoms": "In6–O8", "group": "OH", "length_ang": 2.084, "bond_order": 0.51, "charge": -0.93, "hydrogen_bonds_accepted": 1, "angle_from_the_leaving_atom": 82}, {"atoms": "In6–O9", "group": "OH₂", "length_ang": 2.199, "bond_order": 0.34, "charge": -0.8, "hydrogen_bonds_accepted": 0, "angle_from_the_leaving_atom": 79}, {"atoms": "In6–F11", "group": "F", "length_ang": 2.067, "bond_order": 0.44, "charge": -0.73, "hydrogen_bonds_accepted": 0, "angle_from_the_leaving_atom": 177}, {"atoms": "In6–O14", "group": "OH₂", "length_ang": 2.279, "bond_order": 0.28, "charge": -0.76, "hydrogen_bonds_accepted": 0, "angle_from_the_leaving_atom": 80}]}, "the products' complex"], "barrier_at_25_C_kJ_per_mol": {"ωB97M-V": 35.1, "PBE0-D3(BJ)": 25.0, "r²SCAN-D4": 30.8, "LC-ωPBE-D3(BJ)": 29.1, "ωB97M-V in C-PCM": 39.7}}, "net_reaction": {"about": "That bond's reaction with the neutral reagent, between separate molecules in the continuum with no explicit water, each at 1 mol/L but for water, which is pure. The form of [OH][Zn](<-[OH2])(<-[OH2])[O][In]([OH])([OH])<-[OH2] that is used has OH(In) and OH(In)(Zn) in place of the named form's O(In)(Zn) and OH₂(In), since none was found that is clearly lower by ωB97M-V. Against eight measured equilibria, ωB97M-V's net reactions are 28 kJ/mol (109%) too favourable for the four in which HF replaces a borate's OH, and 6 (47%) off on average for the rest. Against the NBS tables (Wagman et al., J. Phys. Chem. Ref. Data 11, Suppl. 2, 1982), ωB97M-V in SMD hydrates a lone HF 14 kJ/mol (43%) too weakly, and a water 4 kJ/mol (16%) too strongly, which by itself makes the side with HF too high.", "smiles": "F + [OH][Zn](<-[OH2])(<-[OH2])[O][In]([OH])([OH])<-[OH2] >> [OH][In]([OH])(<-[OH2])[F] + [OH][Zn]([OH])(<-[OH2])<-[OH2]", "free_energy_at_25_C_kJ_per_mol": {"ωB97M-V": 15.8, "PBE0-D3(BJ)": 24.1, "r²SCAN-D4": 21.6, "LC-ωPBE-D3(BJ)": 17.4, "CCSD(T)": 15.1, "ωB97M-V in C-PCM": 39.4}, "energy_without_thermal_terms_by_ωB97M-V_kJ_per_mol": 47.6}, "other_saddles_or_held_points": {"about": "These are the structures' own B3LYP-D4 energies, with no thermal terms, above the reactants' complex. None is on the paths above.", "list": [{"between": ["the products' complex", "intermediate 2"], "is_a_saddle": true, "energy_kJ_per_mol": 17.7, "changing_bonds_ang": ["O–In 3.04"]}]}, "starts_in_the_search": 10215, "series": ["In(OH)₂(H₂O) bound to a metal through O, in which what changes is the group that leaves", "In(OH)₂(H₂O)–OZn(OH)(H₂O)₂ with each etchant"], "structures_ang": {"the separate cluster": ["O -0.963 1.696 3.061", "Zn -0.475 0.694 1.532", "O 1.407 -0.132 1.733", "O -1.546 -1.022 1.121", "O -0.326 1.356 -0.344", "In 0.447 -0.054 -1.745", "O 0.834 0.687 -3.608", "O 2.078 -0.802 -0.687", "O -1.106 -1.399 -1.400", "H -1.782 2.187 2.902", "H 1.758 -0.433 0.825", "H 1.451 -0.904 2.319", "H 0.118 2.216 -0.406", "H -2.498 -0.946 1.291", "H -0.008 0.839 -4.066", "H 2.913 -0.426 -1.006", "H -1.442 -1.255 0.132", "H -0.860 -2.301 -1.656"], "the reactants' complex": ["O -1.752 1.276 1.416", "Zn 0.144 0.224 1.103", "O -1.060 -1.487 0.515", "O 1.981 -0.797 0.704", "O 0.225 1.065 -0.774", "In 0.358 -0.285 -2.414", "O -0.247 -2.232 -1.898", "O -1.946 0.059 -2.618", "O 0.487 0.446 -4.347", "F 1.228 1.245 4.380", "F -3.082 -0.029 -0.342", "O 0.127 -0.585 3.083", "O 1.179 1.928 1.959", "O 2.390 -0.726 -1.864", "H -2.381 0.845 0.762", "H -1.913 -1.070 0.228", "H -0.711 -1.885 -0.337", "H 1.949 -1.730 0.963", "H 2.206 -0.791 -0.292", "H -2.131 1.115 2.294", "H -2.150 0.919 -3.017", "H 1.420 0.470 -4.607", "H -0.770 -0.760 3.404", "H 1.283 1.751 2.953", "H 0.533 0.105 3.714", "H -0.532 1.658 -0.883", "H 0.533 -2.806 -1.883", "H 2.076 2.007 1.604", "H -2.417 0.052 -1.721", "H 2.971 0.018 -2.084"], "saddle 1": ["O -1.967 0.970 -4.233", "Zn -0.948 1.136 -2.639", "O 0.096 2.932 -2.471", "O 0.728 -0.049 -2.543", "O -1.729 0.942 -0.825", "In -0.687 -0.066 0.721", "O -1.070 0.493 2.662", "O -2.434 -1.537 1.117", "O 1.105 1.323 0.727", "F 1.226 -2.173 1.971", "F 2.184 1.864 -1.547", "O -1.023 -3.218 2.601", "O 2.659 -0.102 2.389", "O 0.219 -1.509 -0.463", "H -2.906 1.114 -4.049", "H 1.003 2.652 -2.117", "H 0.253 3.379 -3.317", "H 1.431 0.583 -2.225", "H 0.625 -0.707 -1.780", "H -1.169 -3.090 3.550", "H -2.702 -1.996 0.305", "H 1.547 1.512 -0.155", "H 1.786 0.886 1.309", "H 3.556 -0.293 2.078", "H -0.119 -2.818 2.410", "H -2.179 1.744 -0.519", "H -0.429 1.173 2.918", "H 2.138 -0.953 2.252", "H -2.009 -2.239 1.699", "H 0.814 -1.954 0.175"], "intermediate 1": ["O -0.908 0.982 -1.968", "Zn 0.828 0.149 -2.367", "O 2.192 1.680 -1.957", "O 1.401 -0.476 -4.088", "O 0.903 -1.128 -0.832", "In 0.372 -0.762 1.209", "O -0.227 -0.199 3.157", "O -2.719 -0.836 -1.511", "O -1.665 -1.632 0.796", "F 1.190 -2.592 1.798", "F 1.953 2.495 0.430", "O -0.369 1.276 0.552", "O 2.431 0.238 1.477", "O -2.820 -0.667 3.066", "H -1.121 1.754 -2.510", "H 2.135 2.029 -1.009", "H 3.116 1.426 -2.097", "H -3.283 0.178 2.965", "H 0.874 -1.238 -4.365", "H -0.660 1.235 -0.420", "H -2.054 -0.122 -1.773", "H -2.076 -1.348 -0.074", "H -2.271 -1.322 1.517", "H 2.663 0.329 2.415", "H 0.429 1.871 0.540", "H 1.630 -1.765 -0.891", "H 0.196 -0.783 3.804", "H 2.353 1.179 1.115", "H -2.641 -1.525 -2.188", "H -1.852 -0.426 3.209"], "saddle 2": ["O -0.306 2.171 -2.049", "Zn -1.599 0.672 -2.630", "O -3.141 1.055 -1.324", "O -1.911 0.877 -4.494", "O -1.004 -0.961 -1.706", "In -0.640 -1.079 0.432", "O 0.024 -0.937 2.617", "O -1.878 0.565 0.828", "O 1.244 -1.965 0.113", "F 0.605 1.691 0.247", "F -1.885 -2.675 0.847", "O 2.815 0.248 -0.211", "O 2.025 -2.809 2.490", "O 0.918 1.589 2.825", "H 0.441 2.303 -2.652", "H -2.705 0.891 -0.398", "H -3.456 1.972 -1.328", "H -0.330 -1.456 -2.196", "H -2.356 0.098 -4.855", "H 0.390 -0.025 2.793", "H -1.242 1.303 0.838", "H 1.222 -2.505 -0.692", "H 1.849 -2.597 1.528", "H 0.772 -1.568 2.764", "H 2.355 -0.623 -0.126", "H 2.072 0.877 -0.065", "H 2.917 -2.477 2.667", "H 0.091 2.000 -1.131", "H 0.851 1.716 1.840", "H 1.863 1.651 3.028"], "intermediate 2": ["O -2.793 1.377 1.246", "Zn -1.289 1.932 -0.078", "O -1.682 0.869 -1.688", "O -1.133 3.839 -0.015", "O 0.247 0.844 0.656", "In -0.079 -1.261 1.153", "O -1.848 -0.766 2.225", "O 1.724 -1.776 -0.160", "O -1.213 -1.466 -0.794", "F 1.237 -1.087 2.812", "F -0.262 -3.320 1.419", "O 2.029 0.604 -1.374", "O 0.251 0.828 -3.493", "O 3.501 -2.044 1.905", "H -2.928 2.012 1.966", "H -2.578 1.009 -2.024", "H -1.446 -0.546 -1.205", "H 1.403 0.844 -0.643", "H -0.627 4.162 -0.774", "H -2.469 -1.510 2.230", "H 0.152 0.003 -3.990", "H -0.697 -1.940 -1.465", "H 2.503 -1.916 0.434", "H 4.197 -1.370 1.937", "H 1.940 -0.974 -0.712", "H 1.475 0.659 -2.189", "H 0.658 1.293 1.410", "H -2.471 0.496 1.686", "H -0.530 0.850 -2.862", "H 2.728 -1.646 2.385"], "saddle 3": ["O -2.737 1.262 0.072", "Zn -1.387 1.612 -1.410", "O -1.613 -0.003 -2.614", "O -1.529 3.367 -2.117", "O 0.293 0.927 -0.519", "In 0.162 -1.188 0.531", "O -1.623 -0.499 1.471", "O 2.066 -1.611 -0.462", "O -0.868 -1.924 -1.203", "F 1.306 -0.273 2.122", "F 0.180 -3.062 1.529", "O 2.197 0.343 -1.876", "O 1.494 -2.420 3.773", "O 1.275 2.294 1.631", "H -2.926 2.035 0.626", "H -2.522 -0.156 -2.914", "H -1.319 -0.855 -2.059", "H 1.203 0.743 -1.254", "H -0.887 3.498 -2.830", "H -2.222 -1.246 1.620", "H 1.571 -1.519 3.395", "H -0.282 -2.504 -1.711", "H 2.800 -1.612 0.170", "H 1.326 1.366 1.976", "H 2.235 -0.648 -1.252", "H 1.929 0.116 -2.780", "H 0.608 1.563 0.172", "H -2.318 0.530 0.699", "H 0.999 -2.866 3.048", "H 0.591 2.727 2.163"], "intermediate 3": ["O -2.257 0.891 0.479", "Zn -1.058 1.446 -0.953", "O -1.407 0.219 -2.547", "O -0.655 3.210 -1.547", "O 0.618 0.405 -0.230", "In 0.434 -2.013 0.059", "O -1.597 -1.531 0.904", "O 2.390 -2.180 -0.755", "O -0.528 -2.031 -1.837", "F 1.125 -1.619 2.026", "F 0.111 -4.027 0.522", "O 2.715 0.191 -1.804", "O 1.166 1.002 2.266", "O -1.418 1.750 2.844", "H -1.607 -1.658 1.865", "H -1.029 -0.727 -2.308", "H -0.955 0.501 -3.357", "H 1.421 0.493 -0.828", "H -0.747 3.838 -0.816", "H -1.908 -0.559 0.743", "H 1.174 0.019 2.377", "H 0.090 -2.374 -2.499", "H 3.027 -2.380 -0.054", "H -1.531 2.710 2.896", "H 2.731 -0.749 -1.431", "H 3.525 0.616 -1.484", "H 0.885 0.757 0.678", "H -3.194 1.022 0.274", "H 0.269 1.293 2.565", "H -1.794 1.485 1.954"], "saddle 4": ["O -2.261 1.142 1.443", "Zn -1.232 1.795 -0.209", "O -1.514 0.534 -1.686", "O -1.502 3.684 -0.359", "O 0.584 1.169 0.430", "In 0.196 -2.041 0.925", "O -1.383 -1.175 1.987", "O 1.827 -2.053 -0.371", "O -1.122 -1.833 -0.881", "F 1.461 -1.756 2.620", "F -0.176 -4.058 1.201", "O 2.323 0.349 -1.390", "O 0.482 0.704 -3.433", "O 1.507 0.838 2.929", "H -1.935 0.190 1.675", "H -2.386 0.635 -2.095", "H -1.302 -0.861 -1.214", "H 1.302 0.926 -0.222", "H -1.313 3.979 -1.261", "H -1.148 -1.168 2.927", "H 0.409 -0.050 -4.036", "H -0.746 -2.305 -1.641", "H 2.615 -2.319 0.128", "H 2.419 1.140 3.050", "H 2.184 -0.590 -1.071", "H 1.744 0.439 -2.184", "H 0.940 1.123 1.356", "H -3.220 1.083 1.316", "H -0.312 0.634 -2.825", "H 1.559 -0.154 2.889"], "the products' complex": ["O -2.331 1.483 -0.276", "Zn -1.365 1.738 -2.061", "O -1.316 -0.214 -2.574", "O -2.253 2.870 -3.308", "O 0.529 2.184 -1.531", "In 0.625 -0.880 0.810", "O -0.563 0.824 1.423", "O 1.673 0.042 -0.815", "O -0.761 -1.670 -0.629", "F 2.164 -0.441 2.172", "F -0.307 -2.074 2.339", "O 1.945 -2.808 0.375", "O 0.988 -4.317 2.416", "O 0.460 3.228 0.990", "H -2.769 2.287 0.043", "H -1.078 -0.843 -1.750", "H -0.680 -0.422 -3.275", "H 1.027 1.309 -1.267", "H -1.820 3.735 -3.344", "H -0.931 0.673 2.306", "H 1.568 -4.342 3.191", "H -1.581 -1.950 -0.199", "H 2.583 0.238 -0.550", "H 0.118 2.326 1.263", "H 1.686 -3.199 -0.474", "H 1.726 -3.493 1.059", "H 0.534 2.708 -0.690", "H -1.653 1.206 0.459", "H 0.436 -3.493 2.522", "H 1.347 3.295 1.375"], "saddle 5": ["O -2.451 1.516 -0.237", "Zn -0.495 1.920 -0.575", "O -2.595 -0.911 0.383", "O 0.113 3.711 -0.399", "O 0.262 0.444 0.609", "In -0.621 -1.713 0.227", "O -0.499 -1.389 -1.869", "O -0.508 -1.857 2.425", "O 2.703 1.007 -2.292", "F 2.734 -0.007 0.096", "F -1.068 -3.751 0.113", "O -0.006 1.076 -2.351", "O -0.069 0.446 3.020", "O 1.603 -2.264 0.193", "H -2.569 0.503 0.024", "H -3.038 1.689 -0.988", "H -2.929 -1.007 1.288", "H 1.252 0.372 0.452", "H -0.255 4.118 0.398", "H -1.332 -1.661 -2.283", "H -0.312 -0.773 2.821", "H 2.779 0.638 -1.367", "H 0.232 -2.413 2.713", "H 2.155 -1.418 0.120", "H 0.985 1.109 -2.430", "H -0.220 0.077 -2.223", "H 0.116 0.568 1.714", "H 3.114 1.884 -2.254", "H -0.899 0.882 3.263", "H 1.816 -2.794 -0.592"], "intermediate 4": ["O -2.561 1.462 -0.058", "Zn -0.704 2.011 -0.195", "O -2.574 -1.037 0.164", "O 0.125 3.602 0.454", "O 0.306 0.306 0.556", "In -0.517 -1.835 -0.220", "O -0.492 -0.947 -2.125", "O -0.439 -2.441 1.795", "O 1.723 -2.236 -0.539", "F 2.702 0.079 -0.189", "F -1.093 -3.717 -0.925", "O 2.557 1.761 -2.167", "O 0.078 -0.262 3.135", "O -0.157 1.598 -2.116", "H -3.020 1.900 0.673", "H -2.605 0.016 0.110", "H -2.885 -1.276 1.052", "H 1.292 0.310 0.312", "H -0.446 4.047 1.096", "H -1.280 -1.213 -2.621", "H -0.149 -1.165 2.741", "H 2.082 -2.838 0.132", "H 0.229 -3.132 1.912", "H 0.824 1.726 -2.205", "H 2.885 2.616 -1.851", "H 2.686 1.132 -1.404", "H 0.256 0.246 1.554", "H 2.217 -1.362 -0.421", "H -0.742 0.061 3.537", "H -0.299 0.587 -2.190"], "saddle 6": ["O -2.134 1.341 0.527", "Zn -0.820 1.945 -0.925", "O -1.176 0.898 -2.541", "O -0.682 3.851 -1.086", "O 0.825 1.005 -0.191", "In -0.199 -2.131 -0.214", "O 1.775 -2.335 -0.856", "O -1.967 -1.238 0.436", "O -0.737 -1.497 -2.249", "F 1.103 0.434 2.293", "F -0.759 -4.120 -0.178", "O 2.695 -0.062 -1.780", "O -0.978 1.853 2.934", "O 0.522 -1.970 1.942", "H -2.097 0.325 0.512", "H -2.072 1.033 -2.882", "H -0.040 -1.722 -2.885", "H 3.615 0.053 -1.502", "H -0.564 4.251 -0.213", "H 2.324 -2.635 -0.115", "H 0.985 0.791 0.772", "H -0.948 -0.426 -2.385", "H -2.158 -1.555 1.331", "H 1.320 -2.499 2.104", "H 2.423 -0.975 -1.448", "H -0.693 2.772 3.043", "H 1.578 0.680 -0.750", "H -1.777 1.595 1.419", "H -0.144 1.338 2.750", "H 0.781 -1.001 2.136"]}, "run_times": ["search by a learned potential (OrbMol-v2) plus a model of solvation (30 atoms): 624 s on 32 vCPUs (AMD EPYC).", "convergence of saddles, with the descents to their ends, by B3LYP-D4 in C-PCM water, in PySCF, 14 runs (30 atoms): 399 to 1,317 s each on 16 vCPUs (AMD EPYC, Intel Xeon).", "relaxation of the lowest candidates by B3LYP-D4 in C-PCM water, in PySCF, 12 runs (30 atoms): 52 to 778 s each on 16 vCPUs (AMD EPYC, Intel Xeon).", "search by a learned potential (OrbMol-v2) plus a model of solvation, 8 runs (11 to 30 atoms): 84 to 3,295 s each on 16 vCPUs (AMD EPYC, Intel Xeon).", "vibrations by B3LYP-D4 in C-PCM water, in PySCF, 15 runs (30 atoms): 866 to 1,523 s each on 32 vCPUs (AMD EPYC, Intel Xeon).", "def2-TZVPD single points in PySCF, in four functionals in SMD water, and in ωB97M-V also in C-PCM and a vacuum, 23 runs (30 atoms): 773 to 1,384 s each on 8 vCPUs (AMD EPYC, Intel Xeon).", "relaxation of the lowest candidates by B3LYP-D4 in C-PCM water, in PySCF (18 atoms): 431 s on 8 vCPUs (AMD EPYC).", "vibrations by B3LYP-D4 in C-PCM water, in PySCF (18 atoms): 409 s on 16 vCPUs (AMD EPYC).", "relaxation of the lowest candidates by B3LYP-D4 in C-PCM water, in PySCF, 8 runs (2 to 12 atoms): 12 to 191 s each on 4 vCPUs (AMD EPYC, Intel Xeon).", "vibrations by B3LYP-D4 in C-PCM water, in PySCF, 6 runs (2 to 12 atoms): 7 to 200 s each on 4 vCPUs (AMD EPYC, Intel Xeon).", "def2-TZVPD single points in PySCF, in four functionals in SMD water, and in ωB97M-V also in C-PCM and a vacuum, 6 runs (2 to 18 atoms): 11 to 536 s each on 4 vCPUs (AMD EPYC, Intel Xeon).", "search by a learned potential (OrbMol-v2) plus a model of solvation, 2 runs (2 to 9 atoms): 11 to 129 s each on 4 vCPUs (AMD EPYC)."]}